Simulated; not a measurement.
{"formula": "Ni3Fe2Ti(PO4)6", "space_group": "R3", "property": "electric field gradients and quadrupole couplings", "method": {"name": "r²SCAN+U (U = 2.4 eV on Ni, 2.5 eV on Fe and 1.4 eV on Ti)", "program": "our DFT code", "known_error": "In our tests on 74 crystals, none a known magnet or with a U, 83 quadrupole couplings lay typically 10% from the measured ones, but small ones can be far off, and in four salts with nearly degenerate d orbitals Fe's Mössbauer splittings were mostly 1.6 to 3 times too large."}, "notes": ["The gradients are for atoms at rest. Vzz is the tensor's principal value of largest size. A coupling is the size of eQVzz/h, for the isotope's tabulated quadrupole moment Q (Stone, IAEA, INDC(NDS)-0833, 2021). A site's number counts its element's sites in the structure's order.", "The gradients are those of the magnetic state, whose order, uneven filling of the orbitals or slight distortion can give a site a gradient or an asymmetry that the structure's symmetry forbids. Where it makes a site's atoms differ, the largest is given. An NQR line leaves out the hyperfine field of that order, which would split it.", "The remaining notes are on the crystal's structure and ground state.", "In our tests on oxides, the gap in r²SCAN with a U missed measured ones by 0.5 eV on average, and was about as often too wide as too narrow.", "r²SCAN+U can choose the wrong magnetic order, or give one to a crystal that really has none."], "caution": "Some of these results are doubtful; see the notes after them.", "values": {"sites": {"Ni1": {"Vzz_1e21_V_per_m2": -0.71, "asymmetry": 0.0, "isotope": "61Ni", "quadrupole_coupling_size_MHz": 2.77, "highest_NQR_line_MHz": 1.39}, "Ni2": {"Vzz_1e21_V_per_m2": -0.69, "asymmetry": 0.0, "isotope": "61Ni", "quadrupole_coupling_size_MHz": 2.72, "highest_NQR_line_MHz": 1.36}, "Ni3": {"Vzz_1e21_V_per_m2": 0.089, "asymmetry": 0.0, "isotope": "61Ni", "quadrupole_coupling_size_MHz": 0.348, "highest_NQR_line_MHz": 0.174}, "Fe1": {"Vzz_1e21_V_per_m2": -2.13, "asymmetry": 0.0}, "Fe2": {"Vzz_1e21_V_per_m2": -2.4, "asymmetry": 0.0}, "Ti": {"Vzz_1e21_V_per_m2": 0.66, "asymmetry": 0.0, "Vzz_axis": "along c", "isotope": "49Ti", "quadrupole_coupling_size_MHz": 3.91, "highest_NQR_line_MHz": 0.839}, "P1": {"Vzz_1e21_V_per_m2": 2.82, "asymmetry": 0.52}, "P2": {"Vzz_1e21_V_per_m2": -2.42, "asymmetry": 0.82}, "O1": {"Vzz_1e21_V_per_m2": 9.69, "asymmetry": 0.77, "isotope": "17O", "quadrupole_coupling_size_MHz": 6.0, "highest_NQR_line_MHz": 1.65}, "O2": {"Vzz_1e21_V_per_m2": 10.2, "asymmetry": 0.6, "isotope": "17O", "quadrupole_coupling_size_MHz": 6.31, "highest_NQR_line_MHz": 1.79}, "O3": {"Vzz_1e21_V_per_m2": -8.73, "asymmetry": 0.94, "isotope": "17O", "quadrupole_coupling_size_MHz": 5.4, "highest_NQR_line_MHz": 1.44}, "O4": {"Vzz_1e21_V_per_m2": 9.64, "asymmetry": 0.09, "isotope": "17O", "quadrupole_coupling_size_MHz": 5.97, "highest_NQR_line_MHz": 1.79}, "O5": {"Vzz_1e21_V_per_m2": 8.62, "asymmetry": 0.72, "isotope": "17O", "quadrupole_coupling_size_MHz": 5.33, "highest_NQR_line_MHz": 1.48}, "O6": {"Vzz_1e21_V_per_m2": 9.69, "asymmetry": 0.65, "isotope": "17O", "quadrupole_coupling_size_MHz": 6.0, "highest_NQR_line_MHz": 1.68}, "O7": {"Vzz_1e21_V_per_m2": -9.8, "asymmetry": 0.86, "isotope": "17O", "quadrupole_coupling_size_MHz": 6.06, "highest_NQR_line_MHz": 1.64}, "O8": {"Vzz_1e21_V_per_m2": 10.2, "asymmetry": 0.54, "isotope": "17O", "quadrupole_coupling_size_MHz": 6.28, "highest_NQR_line_MHz": 1.79}}}, "structure": {"cell": {"a": 8.557, "c": 20.073}, "sites": [["Ni", "3a", 0, 0, 0], ["Ni", "3a", 0, 0, 0.2167], ["Ni", "3a", 0, 0, 0.5001], ["Fe", "3a", 0, 0, 0.3584], ["Fe", "3a", 0, 0, 0.8596], ["Ti", "3a", 0, 0, 0.7114], ["P", "9b", -0.0001, 0.7023, 0.1079], ["P", "9b", 0.0378, 0.3686, 0.2724], ["O", "9b", 0.0065, 0.8337, 0.784], ["O", "9b", 0.0063, 0.1791, 0.2898], ["O", "9b", 0.0041, 0.8004, 0.1709], ["O", "9b", 0.0176, 0.1975, 0.6669], ["O", "9b", 0.1424, 0.6818, 0.7132], ["O", "9b", 0.153, 0.4497, 0.2115], ["O", "9b", 0.164, 0.6744, 0.096], ["O", "9b", 0.1685, 0.4809, 0.5934]], "relaxed_in": "r²SCAN+U (U = 2.4 eV on Ni, 2.5 eV on Fe and 1.4 eV on Ti)", "starting_structure": "a calculated one from the Materials Project"}, "ground_state": {"method": "r²SCAN+U", "program": "our DFT code", "energy_above_hull_meV_per_atom": 110, "magnetic_order": "antiferromagnetic", "kind_of_order_is_decided_in_this_method": false}, "notes_on_the_results": {"notes": ["The gradient at Ni1, Ni2 and Ni3 is less sure than the known error says. In our repeats of gradients over 0.3 × 10²¹ V/m² that passed our other checks, our DFT code's and VASP's sizes differed by over a quarter at 17 of 48 sites of Ni and 12 of 44 of Ir, against 4% of all others.", "Where the asymmetry is near 1, Vzz's sign and axis say little.", "The remaining notes are on the crystal's structure and ground state.", "The magnetic order is undecided, since the lowest states are too close to rank with confidence.", "The Fe ions lie on a symmetry axis and, by a rough count from the net moment, may have their d level partly filled, and no run started from a Jahn–Teller distortion that alternates from ion to ion. So r²SCAN+U could have missed a gap that needs such a distortion, or an order of the orbitals or charges.", "The electrons with a U may settle in several states, and this is the lowest that a search found in this cell."]}, "run_times": {"this_property": ["Our DFT code, r²SCAN+U single point with electric field gradients, 2 runs (72 atoms, spin-polarised): 6.9 min (64 k-points) and 28 min (196 k-points) on 16 vCPUs (Intel Xeon)."]}}